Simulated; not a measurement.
{"formula": "CsUTe2", "space_group": "P6_3/mmc", "property": "a calculation that gave no result", "of": {"calculation": "an absorption spectrum", "settings": {"gap": "HSE06", "wavelength": 589, "thickness": 500}}, "method": {"name": "an absorption spectrum, for the crystal as relaxed in r²SCAN+rVV10", "program": "dft"}, "notes": ["The remaining notes are on the crystal's structure and ground state.", "A partly filled 5f shell has several states in r²SCAN, and a calculation can end in one that is up to 0.1 eV per atom above the lowest, with another gap and another ranking of the magnetic orders.", "The ground state's moments on uranium are the spins alone, without the orbital moments that spin–orbit coupling brings. The real moments on uranium, and their order, may be quite different, or they may vanish.", "r²SCAN+rVV10 can choose the wrong magnetic order, or give one to a crystal that really has none."], "caution": "The crystal's structure or ground state is in some doubt; see the notes after the results.", "structure": {"cell": {"a": 4.635, "c": 17.758}, "sites": [["Cs", "2c", "1/3", "2/3", 0.25], ["U", "2a", 0, 0, 0], ["Te", "4f", "1/3", "2/3", 0.5986]], "relaxed_in": "r²SCAN+rVV10", "starting_structure": "a calculated one from the Alexandria database"}, "ground_state": {"method": "r²SCAN+rVV10", "program": "dft", "energy_above_hull_meV_per_atom": 0, "magnetic_order": "antiferromagnetic"}, "notes_on_the_results": {"notes": ["The electrons settled in another state when the spectrum was calculated.", "The remaining notes are on the crystal's structure and ground state.", "In r²SCAN+rVV10, a gap as narrow as this crystal's is often half the real one, or less."]}, "run_times": {"this_calculation": ["r²SCAN+rVV10 single point with independent-particle optics (16 atoms, 128 k-points, 1 k-point for the optics, 71 empty bands, spin-polarised): 87 s on 16 vCPUs (AMD EPYC)."]}}